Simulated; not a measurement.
{"formula": "Sc16O15", "space_group": "R-3m", "property": "electric field gradients and quadrupole couplings", "method": {"name": "r²SCAN", "program": "dft", "known_error": "In our tests on 74 crystals, 83 quadrupole couplings of various elements lay typically 10% from the measured ones, and within 25% four times in five, though small ones can be far off."}, "notes": ["The gradients are for atoms at rest. Vzz is the tensor's principal value of largest size. A coupling is the size of eQVzz/h, for the isotope's tabulated quadrupole moment Q (Stone, IAEA, INDC(NDS)-0833, 2021). A site's number counts its element's sites in the structure's order."], "structure": {"cell": {"a": 6.297, "c": 30.786}, "sites": [["Sc", "6c", 0, 0, 0.1256], ["Sc", "6c", 0, 0, 0.3765], ["Sc", "18h", 0.1659, 0.8341, 0.2091], ["Sc", "18h", 0.167, 0.833, 0.9581], ["O", "3a", 0, 0, 0], ["O", "6c", 0, 0, 0.2506], ["O", "9d", 0.5, 0, 0.5], ["O", "9e", 0.5, 0, 0], ["O", "18h", 0.1632, 0.8368, 0.0827]], "relaxed_in": "r²SCAN", "starting_structure": "a calculated one from the Materials Project"}, "values": {"sites": {"Sc1": {"Vzz_1e21_V_per_m2": -0.05, "asymmetry": 0.0, "Vzz_axis": "along c", "isotope": "45Sc", "quadrupole_coupling_size_MHz": 0.266, "highest_NQR_line_MHz": 0.057}, "Sc2": {"Vzz_1e21_V_per_m2": 0.1, "asymmetry": 0.0, "Vzz_axis": "along c", "isotope": "45Sc", "quadrupole_coupling_size_MHz": 0.529, "highest_NQR_line_MHz": 0.113}, "Sc3": {"Vzz_1e21_V_per_m2": -1.4, "asymmetry": 0.02, "Vzz_axis": "towards a neighbouring O", "isotope": "45Sc", "quadrupole_coupling_size_MHz": 7.42, "highest_NQR_line_MHz": 1.59}, "Sc4": {"Vzz_1e21_V_per_m2": 0.26, "asymmetry": 0.23, "Vzz_axis": "at 79° to its shortest bond (to O)", "isotope": "45Sc", "quadrupole_coupling_size_MHz": 1.38, "highest_NQR_line_MHz": 0.293}, "O1": {"Vzz_1e21_V_per_m2": -0.25, "asymmetry": 0.0, "isotope": "17O", "quadrupole_coupling_size_MHz": 0.157, "highest_NQR_line_MHz": 0.047}, "O2": {"Vzz_1e21_V_per_m2": -0.12, "asymmetry": 0.0, "isotope": "17O", "quadrupole_coupling_size_MHz": 0.073, "highest_NQR_line_MHz": 0.022}, "O3": {"Vzz_1e21_V_per_m2": -0.4, "asymmetry": 0.39, "isotope": "17O", "quadrupole_coupling_size_MHz": 0.249, "highest_NQR_line_MHz": 0.073}, "O4": {"Vzz_1e21_V_per_m2": 0.3, "asymmetry": 0.61, "isotope": "17O", "quadrupole_coupling_size_MHz": 0.189, "highest_NQR_line_MHz": 0.053}, "O5": {"Vzz_1e21_V_per_m2": -0.37, "asymmetry": 0.73, "isotope": "17O", "quadrupole_coupling_size_MHz": 0.229, "highest_NQR_line_MHz": 0.063}}}, "ground_state": {"method": "r²SCAN", "program": "dft", "energy_above_hull_meV_per_atom": 86, "magnetic_order": "none"}, "notes_on_the_results": {"notes": ["At Sc1, a coarser mesh of k-points changes the gradient by 11%.", "At Sc2, a coarser mesh of k-points changes the gradient by 28%.", "At Sc4, a coarser mesh of k-points changes the gradient by 11%.", "At O1, O2, O3, O4 and O5, a coarser mesh of k-points may change the gradient by up to a quarter, or by 0.04 × 10²¹ V/m² where it is small."]}, "run_times": {"this_property": ["r²SCAN single point with electric field gradients, 2 runs (31 atoms): 10 s (196 k-points) and 14 s (256 k-points) on 16 vCPUs (AMD EPYC)."]}}